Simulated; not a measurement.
{"formula": "Zr5Pb3O", "space_group": "P6_3/mcm", "property": "surface energy and work function", "of": {"face": "(1 1 -2 2)", "termination": "Zr2Pb, with 2 Pb at 0.44 Å beneath it as cut"}, "method": {"name": "r²SCAN on a slab", "program": "dft", "known_error": "In our r²SCAN tests, work functions were 0.2 eV too low on average and up to 0.7 (37 faces of 16 crystals), and five elements' mean surface energies within 21% of measurement; compounds' are untested."}, "notes": ["The surface stress is rough: in our test on one face of a metal, it went from 0.8 to 1.9 N/m with the mesh and the thickness.", "The cut breaks 20.9 Zr–Zr (2.91 to 3.70 Å), 19.6 Zr–Pb (2.98 to 3.27 Å), 3.9 Pb–Pb (3.37 Å) and 3.9 Zr–O (2.42 Å) bonds per nm², for the two new faces together.", "The slab is bare and stoichiometric. A learned potential (PET-OMat) chose its cut and starting positions, from which r²SCAN relaxed it. A reconstruction may have been missed, and no other thickness was tried.", "The values leave out spin–orbit coupling."], "structure": {"cell": {"a": 8.554, "c": 5.826}, "sites": [["Zr", "4d", "1/3", "2/3", 0], ["Zr", "6g", 0.2262, 0, 0.25], ["Pb", "6g", 0.5989, 0, 0.25], ["O", "2b", 0, 0, 0]], "relaxed_in": "r²SCAN", "starting_structure": "a calculated one from the Open Quantum Materials Database", "slab": {"atoms": 90, "thickness_A": 12.0, "surface_cell": {"a": 10.35, "b": 14.82, "gamma": 90.0}}}, "values": {"surface_energy_J_per_m2": 1.16, "work_function_eV": 3.74, "tensile_surface_stress_averaged_over_directions_N_per_m": 1.7, "outer_atoms_move_out_from_slab_middle_A": {"Zr": -0.49, "Pb": 0.17}}, "ground_state": {"method": "r²SCAN", "program": "dft", "energy_above_hull_meV_per_atom": 39, "magnetic_order": "none"}, "run_times": {"this_property": ["The learned potential PET-OMat, first guess at the structure, which DFT may not use (18 atoms): 10 s on 4 vCPUs (AMD EPYC).", "The learned potential PET-OMat, screening and relaxations of candidate slabs, 3 runs (at most 112 atoms): from 75 s (1 face) to 6.0 min (12 faces) on 16 vCPUs (AMD EPYC), summing to 8.7 min.", "r²SCAN relaxation in a fixed cell, 3 runs (cell with vacuum, 7 steps): from 50 s (36 atoms, 35 k-points) to 4.6 min (90 atoms, 12 k-points) on 16 vCPUs (Intel Xeon), summing to 8.4 min.", "r²SCAN single point, 6 runs: from 65 s (18 atoms, 630 k-points) to 6.2 min (18 atoms, 648 k-points) on 16 vCPUs (Intel Xeon), summing to 22 min.", "Together these used 10 vCPU-hours.", "These runs were for 3 cuts of its faces together."]}}